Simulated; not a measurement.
{"formula": "Cd2Cr2O7", "space_group": "P-1", "property": "magnetic ground state among collinear orders", "method": {"name": "r²SCAN+U (U = 1 eV on Cr)", "program": "dft", "known_error": "On oxides and halides with a U in our tests, it told rightly whether a magnet has a net moment or is an antiferromagnet in 158 of 184, missed measured ordered moments by 0.3 μB on average, and gave an order to 10 of 11 that really have none. Its competing phases and elements may have used any of our builds. Put on one zero, their energies agreed within 0.13 meV per atom in nine of ten, but about one magnetic run in fifty ended in another state."}, "notes": ["The moments are spins alone, and a site's is that within a sphere whose radius is about 0.4 of its atom's shortest bond.", "A label such as Cr1 counts that element's sites, in the structure's order."], "caution": "Some of these results are doubtful; see the notes after them.", "values": {"magnetic_order": "ferromagnetic", "kind_of_order_is_decided_in_this_method": false, "net_moment_μB_per_formula_unit": 2.0, "magnetisation_T": 0.17, "site_moments_μB": {"Cr1": 0.07, "Cr2": 1.55, "O2": -0.04, "O7": -0.04}, "list_of_orders": [{"order": "parallel spins", "energy_meV_per_magnetic_atom": 0}, {"order": "spins opposed in none of the Cr2–Cr2 pairs at 2.83 Å, all at 4.84 Å, all at 5.10 Å and none at 6.86 Å", "energy_meV_per_magnetic_atom": 0.0}, {"order": "spins opposed in none of the Cr2–Cr2 pairs at 2.83 Å, all at 4.84 Å, all at 5.10 Å and all at 6.86 Å", "energy_meV_per_magnetic_atom": 0.4}, {"order": "spins opposed in none of the Cr2–Cr2 pairs at 2.83 Å, none at 4.84 Å, all at 5.10 Å and none at 6.86 Å", "energy_meV_per_magnetic_atom": 0.5}, {"order": "spins opposed in all of the Cr2–Cr2 pairs at 2.83 Å, all at 4.84 Å, all at 5.10 Å and none at 6.86 Å", "energy_meV_per_magnetic_atom": 19.7}]}, "structure": {"cell": {"a": 6.591, "b": 6.859, "c": 6.961, "alpha": 81.13, "beta": 66.12, "gamma": 80.05}, "sites": [["Cd", "2i", 0.2491, 0.0387, 0.2542], ["Cd", "2i", 0.2488, 0.6478, 0.6553], ["Cr", "2i", 0.212, 0.156, 0.7512], ["Cr", "2i", 0.2811, 0.5507, 0.1479], ["O", "2i", 0.0198, 0.7289, 0.0888], ["O", "2i", 0.123, 0.3497, 0.2446], ["O", "2i", 0.1558, 0.9915, 0.6299], ["O", "2i", 0.2598, 0.7175, 0.3232], ["O", "2i", 0.3599, 0.0384, 0.8847], ["O", "2i", 0.3542, 0.3182, 0.5729], ["O", "2i", 0.4337, 0.5917, 0.8684]], "relaxed_in": "r²SCAN+U (U = 1 eV on Cr)", "starting_structure": "a guess, made by putting other elements into another crystal's structure, and relaxing or resizing it with learned potentials"}, "ground_state": {"method": "r²SCAN+U", "program": "dft", "energy_above_hull_meV_per_atom": 35}, "notes_on_the_results": {"notes": ["By their coarse meshes of k-points, the list's energies can be several meV off.", "The magnetic order is undecided, since the lowest states are too close to rank with confidence. One of them has opposed spins and no net moment, and the values are for another.", "This is the lowest state found from 18 collinear starts. The list's distances and energies, per magnetic atom, are from rougher runs with fewer k-points, on the structure relaxed from parallel spins. With the full k-points, and relaxed only where that promised a gain, the best other state lies within 0.1 meV per magnetic atom of it. The gap depends on the order: in r²SCAN+U and on the same k-points, another state, with opposed spins and no net moment, has a gap that is 0.13 eV wider. The list leaves out further states, from +0.5 up. The atoms that count as magnetic here are half of the Cr.", "The electrons with a U may settle in several states, and this is the lowest that a search found in this cell.", "In our tests on oxides of tetravalent or pentavalent Cr, so narrow a gap in r²SCAN with a U was typically a quarter of HSE06's. So it may be several times too narrow, though the only one that we could set against measurement was too wide."]}}